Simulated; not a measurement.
{"formula": "Cs2S", "space_group": "Pnma", "property": "effective masses", "method": {"name": "r²SCAN+rVV10 without spin–orbit coupling or phonons, as the bare bands' conductivity masses, averaged over each edge's carriers at 300 K", "program": "The DFT code and BoltzTraP2 26.3.1", "known_error": "In our tests against HSE06 with spin–orbit coupling, r²SCAN's mean masses were 8% off for the electrons of 12 semiconductors and 13% off for the holes of nine, which were mostly too light."}, "notes": ["A carrier's mass is the harmonic mean over directions.", "The distance to the next band is the least at one k-point, among the states within 0.1 eV of the edge.", "Coordinates of k are in the reciprocal axes of the conventional cell.", "The remaining notes are on the crystal's structure and ground state.", "The gap in r²SCAN+rVV10 is typically 20 to 30% too narrow, by our tests."], "values": {"electron_mass_mₑ": 0.36, "electron_masses_by_direction_mₑ": {"along c": 0.34, "along b": 0.34, "along a": 0.4}, "electron_density_of_states_mass_mₑ": 0.34, "effective_density_of_conduction_states_at_300_K_per_cm3": 5.1e+18, "conduction_bottom_at": "Γ", "distance_to_the_next_conduction_band_eV": 0.08, "hole_mass_mₑ": 2.3, "hole_masses_by_direction_mₑ": {"along b": 1.7, "along c": 2.0, "along a": 4.6}, "hole_density_of_states_mass_mₑ": 3.6, "effective_density_of_valence_states_at_300_K_per_cm3": 1.7e+20, "valence_top_at": "near k = (0, 0.43, 0)", "distance_to_the_next_valence_band_eV": 0.0}, "structure": {"cell": {"a": 8.416, "b": 5.356, "c": 10.377}, "sites": [["Cs", "4c", 0.0268, 0.25, 0.1769], ["Cs", "4c", 0.1495, 0.25, 0.5731], ["S", "4c", 0.2419, 0.25, 0.8897]], "relaxed_in": "r²SCAN+rVV10", "starting_structure": "a measured one from the Crystallography Open Database"}, "ground_state": {"method": "r²SCAN+rVV10", "program": "dft", "energy_above_hull_meV_per_atom": 0, "magnetic_order": "none"}, "run_times": {"this_property": ["r²SCAN+rVV10 single point with band energies, 6 runs (12 atoms, 24 k-points): from 10 s (bands at 28 k-points) to 25 s (bands at 320 k-points) on 16 vCPUs (AMD EPYC), summing to 99 s.", "r²SCAN+rVV10 single point with band energies (12 atoms, 24 k-points, bands at 1 k-point): 12 s on 4 vCPUs (AMD EPYC).", "BoltzTraP2, band interpolation and Boltzmann transport (12 atoms, 12 bands, 546 irreducible k-points): 11 s on 4 vCPUs (AMD EPYC).", "Together these used 28 vCPU-minutes."]}}